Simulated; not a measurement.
{"material": "amorphous SiO₂/largely crystalline HfO₂ with an oxide layer of 75% Tm and 25% Po", "family": "dipole layers between amorphous silica and largely crystalline hafnia", "design": {"dopant": "Po", "codopant": "Tm", "share": 75}, "added_cations_1e14_per_cm2": {"Po": 1.81, "Tm": 5.44}, "method": "Learned potentials made this structure. NEP89 quenched the two films, and PET-MAD relaxed them, and then, with every mass set to 25 u, melted the middle of the stack at 5000 K, held it at 3200 K for 4.5 ps, cooled it to 1400 K in 9 ps and then to 100 K, and relaxed it. r²SCAN in our DFT code at 500 eV (PAW, Γ point, dipole correction) then relaxed it for up to 12 steps, towards 0.12 eV/Å. Atoms tagged 0 stayed where the potentials put them, and those tagged 2 moved as one body. The undoped stacks' and crystalline oxides' values were calculated beforehand in our DFT code, with the same PAW files. A threshold shift is the vacuum step of a blank, which is the same stack with a layer of HfO₂, less this stack's. The learned potential is poor for open 4f shells, so it melted Lu in place of Tm, and only the DFT relaxation tells the two apart. There Tm is trivalent, with its 4f electrons held in the core, so their levels are left out of the gap.", "check_against_measurements": "This method missed its check: for six elements, differences between mean shifts were 0.32 V off, where 0.25 was allowed and predicting no change gives 0.44. That supports a large change's direction, and not its size. The other quantities are unchecked. No measured shift was compared for Po. No measured shift was compared for Tm.", "limits": "There is no silicon channel, gate metal or fixed charge, and the layer was put at the interface by hand. The potentials have no explicit long-range electrostatics. PET-MAD's energies favour large dipoles more than r²SCAN's do, so it probably exaggerates differences between layers. The slab's free faces can set its gap. The melt's height is fixed by an assumed volume for each oxide, which the added thickness mostly repeats.", "note": "This is one small glass. Its step scatters from glass to glass by 0.6 to 1.2 V, depending on the layer, so only the mean of many is a prediction. A state's shares are as our DFT code divides it among the atoms, and another division would give other shares.", "caution": "Some of these results are doubtful; see the notes after them.", "zero_of_the_shifts": "The blank only adds HfO₂ to HfO₂, which should shift nothing, yet its vacuum step lies 0.26 ± 0.05 V from that of the stack with no layer, for an unknown cause. So the zero of these shifts is unsure by about that much, and those from the blank were mostly more negative than the measured ones.", "threshold_shift_of_all_cells_V": {"mean": -0.529, "standard_error": 0.073, "cells": 125, "mean_from_the_stack_with_no_layer": -0.262}, "r2SCAN": {"vacuum_step_hafnia_less_silica_eV": -1.084, "slab_gap_eV": 3.071, "highest_filled_state_shares": {"O": 0.95, "Si": 0.0, "Hf": 0.04, "Tm": 0.01, "Po": 0.0}, "lowest_empty_state_shares": {"O": 0.46, "Si": 0.0, "Hf": 0.05, "Tm": 0.02, "Po": 0.47}, "threshold_shift_V": 0.288, "largest_force_left_eV_per_angstrom": 0.46, "dopants": {"Po": {"effective_coordination_number": 3.75, "oxygen_bond_angstrom": 2.083, "share_of_its_oxygens_on_Si": 0.12, "share_of_its_oxygens_on_Hf": 0.75}, "Tm": {"effective_coordination_number": 5.91, "oxygen_bond_angstrom": 2.233, "share_of_its_oxygens_on_Si": 0.07, "share_of_its_oxygens_on_Hf": 0.86}}, "Si_O_Si_bridges": 45, "oxygens_on_one_Si": 6, "O_O_bonds": 0}, "structure_from_the_learned_potentials": {"cell_angstrom": [10.5, 10.5, 29.0], "elements": "O Si O O Si O O O Si O O O Si Si O O Si O O Si Si Si O O O O O O O Si Si O O Si O Si Si O Si O O O O O O O Si O O Si O Si O Si O Si O O O Si O O O Si O O Si Si O O O O O O Hf O O Hf O Hf O Hf O O Hf O O O O O O Hf O O Hf Hf O O Hf O Hf O O O O O O Hf Hf Hf O Hf O Hf Hf O Hf O O O O Hf O O O Hf Hf O O Hf O O O Hf O O Hf O O O Hf O O O O Tm O O Tm O O Tm O O Po Po Tm O O Tm Tm O O O O", "tags": "111010011110011110000000011011011100110100001000111110100110100100001011222122221211212122112121111122112111112221121122112212211222121112221221111111111111111111111", "positions_angstrom": [[8.957, 8.456, 13.168], [9.835, 9.313, 12.112], [5.934, 6.104, 9.067], [5.727, 4.44, 7.279], [2.183, 8.193, 11.581], [9.86, 3.636, 5.879], [4.069, 10.345, 7.618], [7.443, 7.7, 10.199], [0.604, 1.58, 11.863], [6.784, 3.783, 9.583], [6.005, 7.569, 12.385], [3.89, 1.062, 5.275], [5.192, 7.603, 6.063], [6.05, 0.874, 10.836], [0.82, 4.916, 10.081], [3.216, 5.78, 9.121], [1.622, 6.109, 9.285], [2.062, 2.992, 5.628], [9.553, 6.292, 6.037], [6.739, 4.906, 8.436], [4.602, 10.347, 6.072], [10.162, 10.208, 6.505], [0.714, 2.523, 7.815], [4.682, 3.587, 5.191], [3.867, 2.398, 7.534], [10.11, 0.424, 12.527], [2.146, 1.316, 12.275], [0.279, 1.008, 5.708], [8.882, 2.247, 9.08], [8.465, 8.603, 9.362], [3.622, 2.554, 5.914], [1.674, 7.452, 10.225], [4.725, 1.113, 11.769], [6.08, 8.208, 10.948], [6.201, 0.14, 6.24], [4.479, 6.776, 8.907], [3.302, 6.92, 14.18], [0.5, 1.393, 10.267], [4.22, 1.172, 8.56], [3.116, 1.154, 9.741], [7.399, 4.626, 5.303], [4.439, 8.884, 5.365], [8.222, 4.952, 7.75], [5.248, 6.187, 5.269], [5.66, 1.212, 9.283], [1.017, 6.368, 7.745], [5.783, 4.693, 5.686], [9.318, 7.638, 8.373], [5.51, 2.812, 17.78], [10.418, 4.52, 11.422], [0.784, 8.539, 12.388], [3.243, 0.657, 11.285], [6.8, 5.754, 16.287], [8.778, 4.847, 6.204], [6.382, 9.823, 11.026], [7.301, 9.563, 6.743], [8.658, 9.953, 5.964], [0.368, 3.139, 12.242], [3.103, 7.366, 12.617], [10.303, 7.266, 7.129], [7.315, 1.839, 11.198], [10.142, 0.188, 8.059], [4.367, 7.405, 7.434], [8.002, 2.975, 10.231], [7.586, 9.566, 8.345], [0.325, 8.695, 6.475], [10.347, 1.604, 8.826], [0.586, 2.57, 6.2], [10.48, 5.748, 12.421], [6.732, 8.081, 6.34], [9.407, 9.306, 10.531], [4.707, 7.928, 10.054], [8.648, 9.475, 21.794], [5.149, 6.752, 21.994], [1.65, 8.227, 23.38], [8.584, 5.178, 18.09], [3.391, 1.831, 23.803], [10.395, 0.39, 22.273], [5.142, 4.223, 21.797], [10.396, 5.639, 22.28], [3.394, 8.085, 19.87], [5.151, 8.226, 23.384], [3.444, 5.362, 20.188], [10.264, 5.348, 20.158], [6.897, 0.388, 22.281], [0.242, 8.454, 15.322], [6.894, 1.828, 23.808], [0.172, 0.66, 16.196], [10.399, 9.522, 23.747], [1.647, 6.752, 21.992], [6.454, 9.061, 15.259], [8.696, 3.985, 19.738], [1.645, 1.503, 21.988], [6.863, 2.827, 19.992], [8.643, 2.975, 23.384], [6.937, 6.579, 18.332], [1.39, 2.879, 17.726], [1.907, 6.029, 14.351], [10.45, 1.456, 18.382], [10.364, 0.208, 20.002], [1.643, 2.974, 23.381], [6.902, 9.522, 23.757], [3.122, 5.595, 16.564], [5.317, 0.075, 17.891], [3.398, 7.082, 23.803], [4.706, 6.14, 14.479], [1.878, 8.104, 17.767], [3.326, 6.591, 18.496], [4.834, 9.259, 16.28], [5.08, 9.332, 19.666], [10.395, 1.828, 23.804], [3.396, 5.639, 22.278], [8.648, 6.753, 21.993], [1.664, 3.985, 19.702], [1.698, 9.321, 19.678], [8.646, 1.505, 21.991], [10.264, 6.911, 14.051], [5.063, 5.4, 18.252], [3.401, 9.525, 23.755], [10.4, 7.08, 23.808], [8.67, 2.556, 18.186], [5.146, 3.962, 19.702], [5.154, 9.473, 21.798], [5.147, 1.501, 21.994], [6.945, 5.374, 20.074], [8.65, 8.226, 23.381], [6.896, 5.638, 22.282], [0.054, 8.156, 19.722], [4.947, 7.912, 17.751], [3.396, 0.389, 22.278], [6.886, 4.271, 23.758], [1.653, 9.474, 21.794], [3.452, 0.101, 20.144], [5.143, 2.976, 23.383], [6.838, 0.166, 20.048], [1.636, 0.165, 18.109], [6.908, 1.489, 18.489], [8.637, 4.225, 21.8], [6.9, 7.078, 23.809], [1.643, 4.223, 21.798], [1.623, 9.456, 16.297], [10.388, 4.27, 23.754], [3.392, 4.274, 23.755], [3.418, 2.901, 19.494], [2.944, 9.577, 11.286], [3.433, 1.694, 17.615], [8.466, 0.151, 17.662], [8.916, 4.081, 10.976], [6.751, 7.191, 14.23], [8.311, 2.302, 15.48], [8.502, 7.755, 17.933], [8.556, 4.567, 15.996], [8.536, 6.007, 14.374], [3.523, 3.066, 15.892], [1.759, 4.321, 15.766], [8.769, 0.339, 15.563], [8.618, 9.154, 19.593], [10.453, 5.596, 16.071], [6.666, 8.056, 19.741], [10.33, 6.636, 18.254], [4.983, 4.628, 16.212], [3.319, 0.1, 16.084], [10.493, 2.826, 19.898], [1.622, 5.498, 18.454], [3.264, 8.248, 15.191]]}, "structure_after_r2SCAN": {"cell_angstrom": [10.5, 10.5, 29.0], "elements": "O Si O O Si O O O Si O O O Si Si O O Si O O Si Si Si O O O O O O O Si Si O O Si O Si Si O Si O O O O O O O Si O O Si O Si O Si O Si O O O Si O O O Si O O Si Si O O O O O O Hf O O Hf O Hf O Hf O O Hf O O O O O O Hf O O Hf Hf O O Hf O Hf O O O O O O Hf Hf Hf O Hf O Hf Hf O Hf O O O O Hf O O O Hf Hf O O Hf O O O Hf O O Hf O O O Hf O O O O Tm O O Tm O O Tm O O Po Po Tm O O Tm Tm O O O O", "tags": "111010011110011110000000011011011100110100001000111110100110100100001011222122221211212122112121111122112111112221121122112212211222121112221221111111111111111111111", "positions_angstrom": [[8.823, 8.752, 13.139], [9.746, 9.5, 12.052], [5.916, 6.076, 9.103], [5.727, 4.44, 7.279], [2.032, 8.314, 11.436], [9.86, 3.636, 5.879], [4.069, 10.345, 7.618], [7.462, 7.708, 10.176], [0.615, 1.696, 11.844], [6.771, 3.751, 9.554], [5.922, 7.443, 12.256], [3.89, 1.062, 5.275], [5.192, 7.603, 6.063], [6.038, 0.836, 10.84], [0.793, 4.959, 10.07], [3.191, 5.835, 9.187], [1.589, 6.144, 9.275], [2.062, 2.992, 5.628], [9.553, 6.292, 6.037], [6.739, 4.906, 8.436], [4.602, 10.347, 6.072], [10.162, 10.208, 6.505], [0.714, 2.523, 7.815], [4.682, 3.587, 5.191], [3.867, 2.398, 7.534], [10.068, 0.585, 12.478], [2.14, 1.369, 12.28], [0.279, 1.008, 5.708], [8.859, 2.197, 9.072], [8.472, 8.622, 9.342], [3.622, 2.554, 5.914], [1.518, 7.546, 10.113], [4.702, 1.066, 11.767], [6.076, 8.2, 10.89], [6.201, 0.14, 6.24], [4.479, 6.776, 8.907], [3.033, 7.232, 13.996], [0.538, 1.473, 10.254], [4.22, 1.172, 8.56], [3.122, 1.294, 9.732], [7.399, 4.626, 5.303], [4.439, 8.884, 5.365], [8.222, 4.952, 7.75], [5.248, 6.187, 5.269], [5.658, 1.151, 9.286], [1.017, 6.368, 7.745], [5.783, 4.693, 5.686], [9.318, 7.638, 8.373], [5.145, 3.23, 17.513], [10.364, 4.589, 11.386], [0.667, 8.664, 12.312], [3.203, 0.724, 11.244], [6.493, 6.003, 16.003], [8.778, 4.847, 6.204], [6.404, 9.802, 11.085], [7.301, 9.563, 6.743], [8.658, 9.953, 5.964], [0.418, 3.256, 12.222], [3.017, 7.49, 12.383], [10.303, 7.266, 7.129], [7.284, 1.824, 11.201], [10.142, 0.188, 8.059], [4.367, 7.405, 7.434], [7.978, 2.938, 10.21], [7.586, 9.566, 8.345], [0.325, 8.695, 6.475], [10.347, 1.604, 8.826], [0.586, 2.57, 6.2], [10.298, 5.846, 12.339], [6.732, 8.081, 6.34], [9.36, 9.433, 10.472], [4.725, 8.009, 9.957], [8.305, 9.963, 21.428], [4.806, 7.24, 21.627], [1.306, 8.714, 23.013], [8.326, 5.744, 17.749], [3.047, 2.318, 23.437], [10.052, 0.878, 21.907], [4.799, 4.711, 21.43], [10.052, 6.127, 21.914], [3.102, 8.541, 19.576], [4.808, 8.713, 23.018], [3.111, 5.833, 19.831], [9.941, 5.795, 19.843], [6.553, 0.876, 21.914], [-0.044, 8.498, 15.43], [6.551, 2.316, 23.442], [-0.219, 0.944, 15.738], [10.056, 10.009, 23.38], [1.303, 7.24, 21.625], [6.14, 9.472, 14.943], [8.386, 4.526, 19.383], [1.302, 1.99, 21.621], [6.554, 3.3, 19.651], [8.3, 3.463, 23.018], [6.603, 7.021, 17.991], [0.981, 3.372, 17.312], [1.646, 6.401, 14.2], [10.08, 1.894, 18.042], [10.031, 0.69, 19.67], [1.3, 3.462, 23.014], [6.559, 10.01, 23.39], [2.757, 5.754, 16.404], [5.029, 0.508, 17.522], [3.055, 7.57, 23.437], [4.416, 6.509, 14.419], [1.787, 8.678, 17.434], [3.019, 7.053, 18.16], [4.511, 9.671, 15.942], [4.774, 9.765, 19.323], [10.052, 2.315, 23.438], [3.053, 6.127, 21.912], [8.304, 7.24, 21.626], [1.256, 4.566, 19.343], [1.38, 9.775, 19.305], [8.302, 1.993, 21.625], [10.062, 7.075, 13.929], [4.752, 5.851, 17.934], [3.058, 10.012, 23.388], [10.057, 7.567, 23.441], [8.314, 3.112, 17.752], [4.779, 4.413, 19.37], [4.811, 9.96, 21.432], [4.803, 1.989, 21.628], [6.623, 5.835, 19.718], [8.306, 8.714, 23.015], [6.552, 6.125, 21.915], [-0.27, 8.664, 19.13], [4.673, 8.331, 17.401], [3.052, 0.876, 21.911], [6.543, 4.758, 23.392], [1.309, 9.961, 21.427], [3.139, 0.606, 19.68], [4.8, 3.464, 23.016], [6.498, 0.634, 19.703], [1.246, 0.646, 17.736], [6.594, 1.972, 18.171], [8.294, 4.712, 21.434], [6.557, 7.566, 23.442], [1.3, 4.711, 21.431], [1.307, 9.901, 15.949], [10.045, 4.758, 23.388], [3.048, 4.761, 23.388], [3.009, 3.428, 19.116], [2.778, 9.685, 11.09], [3.151, 2.009, 17.414], [8.194, 0.626, 17.433], [8.902, 4.032, 10.948], [6.537, 7.433, 14.191], [7.808, 2.496, 15.207], [8.043, 8.298, 17.462], [8.238, 4.769, 15.805], [8.298, 6.243, 14.182], [3.229, 3.291, 15.617], [1.476, 4.47, 15.518], [8.341, 0.599, 15.301], [8.278, 9.607, 19.224], [10.178, 5.734, 15.755], [6.344, 8.496, 19.418], [10.009, 7.264, 17.496], [4.638, 4.901, 15.962], [2.988, 0.494, 15.781], [10.145, 3.291, 19.495], [1.212, 6.16, 18.203], [2.943, 8.665, 14.842]]}, "notes_on_the_results": {"known_limit": "Where our DFT code holds a lanthanide's 4f shell in the core, it uses pslibrary's PAW files with an added f projector. That projector was set by agreement with VASP, so a repeat in VASP isn't wholly independent. "}, "run_times": ["melt and quench of 2 cells with the learned potential PET-MAD, 64 runs (165 atoms): 2,279 to 7,648 s each on 4 vCPUs (AMD EPYC, Intel Xeon).", "r²SCAN relaxation in our DFT code, 127 runs (165 atoms): 363 to 1,879 s each on 16 vCPUs (AMD EPYC, Intel Xeon).", "HSE06 single point in our DFT code, 4 runs (165 atoms): 775 to 1,304 s each on 16 vCPUs (AMD EPYC, Intel Xeon)."]}